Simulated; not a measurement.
{"formula": "MoRhPt6", "space_group": "C2/m", "property": "plasma frequency and Fermi velocity", "method": {"name": "r²SCAN", "program": "The DFT code and BoltzTraP2 26.3.1", "known_error": "In our tests on 28 metals, its plasma frequencies missed the measured ones by 13% in the median and were mostly too high, most of all in the magnets Fe and FeSn, at 1.7 and 2.6 times the measured."}, "notes": ["BoltzTraP2 interpolated the bands from 3727 irreducible k-points. The sums over the Fermi surface are at 300 K, without spin–orbit coupling. The plasma frequency is Drude's, unscreened. All electrons are taken to have one mean free path λ, which isn't calculated. Correlations that make electrons heavier are left out."], "values": {"plasma_frequency_eV": 3.49, "rms_fermi_velocity_1e5_m_per_s": 3.07, "resistivity_times_mean_free_path_1e-16_ohm_m2": 13.7, "lowest_plasma_frequency_eV": 3.29, "highest_plasma_frequency_eV": 3.68, "resistivity_times_mean_free_path_along_best_axis_1e-16_ohm_m2": 11.8, "resistivity_times_mean_free_path_along_worst_axis_1e-16_ohm_m2": 15.5}, "structure": {"cell": {"a": 8.823, "b": 3.889, "c": 7.831, "beta": 116.53}, "sites": [["Mo", "2a", 0, 0, 0], ["Rh", "2c", 0, 0, 0.5], ["Pt", "4i", 0.2508, 0, 0.8766], ["Pt", "4i", 0.2524, 0, 0.3741], ["Pt", "4i", 0.4974, 0, 0.7557]], "relaxed_in": "r²SCAN", "starting_structure": "a calculated one from the Alexandria database"}, "ground_state": {"method": "r²SCAN", "program": "dft", "energy_above_hull_meV_per_atom": 22, "magnetic_order": "none"}, "notes_on_the_results": {"notes": ["The plasma frequency is 3.68 eV along b, 3.49 at 4° from a and 3.29 at 4° from the normal to the ab plane, with a root mean square of 3.49. On their own k-mesh, these sums have 0.74 states per eV and atom at the Fermi level.", "The resistivity times λ is 11.8 × 10⁻¹⁶ Ω m² along b, 14.3 at 8° from a and 15.5 at 8° from the normal to the ab plane, with a harmonic mean of 13.7."]}, "run_times": {"this_property": ["r²SCAN single point with band energies, 10 runs (8 atoms, 400 k-points): from 12 s (bands at 163 k-points) to 21 s (bands at 1,242 k-points) on 16 vCPUs, summing to 2.8 min.", "BoltzTraP2, band interpolation and Boltzmann transport, 3 runs (8 atoms): from 3 s (6 bands, 163 irreducible k-points) to 11 s (8 bands, 1,363 irreducible k-points) on 4 vCPUs (AMD EPYC), summing to 18 s.", "BoltzTraP2, band interpolation and Boltzmann transport (8 atoms, 8 bands, 3,727 irreducible k-points): 38 s on 32 vCPUs (Intel Xeon).", "Together these used 66 vCPU-minutes."]}}